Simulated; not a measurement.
{"formula": "Ag2InAlSe4", "space_group": "I-4", "property": "point defect", "of": {"defect": "Al on In's site"}, "method": {"name": "DD-RSH-CAM supercell at one k-point, with the atoms held where r²SCAN+rVV10 left them after a search in PBEsol, and corrected for its size", "program": "VASP 6.6.1, with our DFT code for the band gap and the permittivities, and pydefect 0.10.1 for the correction", "known_error": "This sort of defect wasn't checked systematically, but donors' levels deeper than 0.1 eV were 0.4 eV from measured ones on average, and anion vacancies' 0.2 eV."}, "notes": ["Charges from +2 to −2 were calculated, in a supercell of 48 atoms whose images lie 11.1 Å apart. There, at one mean-value k-point, away from Γ, VASP relaxed twelve defect structures with PBEsol, and then, with r²SCAN+rVV10, the best at each charge that the defect held. A relaxation stops, often at its first step in the second functional, once it is predicted to gain under 4 meV more in the first or 8 meV in the second, and that gain is counted. One that runs out of steps may have up to 50 meV left. The size correction (after Kumagai and Oba) uses a static permittivity of 9.6 to 9.7 by axis.", "An electron that might trap itself beside it wasn't sought. Only the nearest neighbours are listed, so longer bonds may be left out.", "The remaining notes are on the crystal's structure and ground state.", "r²SCAN+rVV10 puts Cu's and Ag's filled d levels too high, so such a compound's gap is typically 0.6 to 1.1 eV too narrow, and can close."], "values": {"host_band_gap_eV": 2.1, "stable_charges": [0], "transition_levels": []}, "structure": {"cell": {"a": 6.051, "c": 11.316}, "sites": [["Ag", "2a", 0, 0, 0], ["Ag", "2c", 0, 0.5, 0.25], ["In", "2b", 0, 0, 0.5], ["Al", "2d", 0, 0.5, 0.75], ["Se", "8g", 0.2292, 0.2652, 0.632]], "relaxed_in": "r²SCAN+rVV10", "starting_structure": "a calculated one from the Materials Project"}, "ground_state": {"method": "r²SCAN+rVV10", "program": "our DFT code", "energy_above_hull_meV_per_atom": 1, "magnetic_order": "none"}, "notes_on_the_results": {"notes": ["VASP then ran DD-RSH-CAM on one of the defect's structures and on the perfect cell, with the atoms held. Those are the states that were stable in r²SCAN or might become so, and the hybrid hasn't tested any other charge. The valence-band top is the perfect cell's highest level, moved by r²SCAN's step from its k-point to the true top, and the gap of 2.1 eV is DD-RSH-CAM's by our DFT code. DD-RSH-CAM's share of exact exchange falls from 100% at short range to 14% at long range, which is the inverse of the crystal's electronic permittivity, and is half way between at 0.4 Å.", "The defect is neutral at every Fermi level, with no level found in the gap. No positive state was found to be stable in the gap. No negative state was found to be stable in the gap.", "Counting from the valence-band top, the study from r²SCAN+rVV10's energies, in HSE06's gap of 1.6 eV, has no level in the gap.", "At a charge of 0, it has 4 Se at 2.41 Å, where In had 4 Se at 2.59 Å."]}, "run_times": {"this_property": ["Our DFT code, r²SCAN DFPT permittivity and Born charges with their ground state (8 atoms, 5×5×5 k-mesh, 8×8×8 k-mesh for the density and further k-points of its own for the field's response): 79 s on 16 vCPUs (AMD EPYC).", "Our DFT code, RPA@r²SCAN dielectric matrix at one q-point with its ground state (8 atoms, 4 k-points, 864 empty bands, 150 eV screening cutoff): 24 s on 16 vCPUs (AMD EPYC).", "Our DFT code, DD-RSH-CAM single point (8 atoms, 75 k-points): 62 s on 16 vCPUs (AMD EPYC).", "Our DFT code, DD-RSH-CAM's screened stand-in single point with band energies (8 atoms, 75 k-points, bands at 2 k-points): 95 s on 16 vCPUs (AMD EPYC).", "Our DFT code, r²SCAN single point, 2 runs (8 atoms): 12 s (200 k-points) and 14 s (4×4×4 k-mesh) on 4 vCPUs.", "Our DFT code, r²SCAN single point with band energies, 3 runs (8 atoms): from 7 s (5×5×5 k-mesh, bands at 4 k-points) to 13 s (4×4×4 k-mesh, bands at 3 k-points) on 4 vCPUs, summing to 31 s.", "Our DFT code, HSE06 single point with band energies (8 atoms, 75 k-points, bands at 2 k-points): 43 s on 16 vCPUs (AMD EPYC).", "Our DFT code, r²SCAN DFPT Γ-point phonons, permittivity and Born charges with their ground state (8 atoms, 5×5×5 k-mesh, 8×8×8 k-mesh for the density and further k-points of its own for the field's response): 3.4 min on 4 vCPUs (AMD EPYC).", "pydefect, finite-size charge corrections, 11 runs: 2 s each on 4 vCPUs, summing to 22 s.", "Its runs, timed or not, include those on the perfect crystal, and the semilocal search for the defect's structures."]}}